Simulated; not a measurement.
{"formula": "MgAu2F8", "space_group": "P2_1/c", "property": "dielectric response", "method": {"name": "r²SCAN perturbation theory, at 0 K", "program": "dft", "known_error": "In our tests against measurements, in r²SCAN, electronic permittivities under 5, in transition metals' compounds, were typically 10% off (4 crystals), and static ones under 20 were 4% off (85, mostly measured at room temperature)."}, "notes": ["The indices and the reflectance, at normal incidence, hold well below the gap and above the vibrations, and the polarisability is by Clausius and Mossotti's relation. A single permittivity is a mean over directions, and the single index and the reflectance follow from the mean electronic permittivity. The principal indices are listed lowest first, and the birefringence is their spread.", "Tensors have x along a and y in the plane of a and b, and a Born tensor is that of the atom at its site's listed position, with a row for each direction of the field. An element's sites are numbered in the structure's order.", "The listed frequencies are harmonic, at Γ and transverse, with each degenerate set given once. Stability away from Γ wasn't calculated.", "The values leave out spin–orbit coupling.", "The remaining notes are on the crystal's structure and ground state.", "In our tests on compounds of Rh, Ir, Pd, Pt or Au with oxygen or a halogen, the gap in r²SCAN was typically 30 to 50% narrower than HSE06's, which may itself be too wide.", "With spin–orbit coupling a gap in r²SCAN is usually too narrow, so it needn't be nearer the real one than the gap without."], "caution": "The crystal's structure or ground state is in some doubt; see the notes after the results.", "structure": {"cell": {"a": 5.494, "b": 5.543, "c": 10.694, "beta": 109.55}, "sites": [["Mg", "2a", 0, 0, 0], ["Au", "4e", 0.3715, 0.206, 0.3363], ["F", "4e", 0.0739, 0.0986, 0.19], ["F", "4e", 0.1671, 0.2109, 0.4553], ["F", "4e", 0.3251, 0.6866, 0.521], ["F", "4e", 0.4287, 0.6974, 0.2788]], "relaxed_in": "r²SCAN", "starting_structure": "a measured one from the Crystallography Open Database"}, "values": {"static_permittivity": 4.26, "electronic_permittivity": 2.58, "ionic_permittivity": 1.68, "refractive_index": 1.61, "principal_refractive_indices": [1.489, 1.65, 1.671], "birefringence": 0.182, "reflectance_below_the_gap": 0.054, "electronic_polarisability_Å3_per_formula_unit": 12.6, "static_permittivity_tensor": [[4.32, 0, 0.42], [0, 3.8, 0], [0.42, 0, 4.66]], "electronic_permittivity_tensor": [[2.74, 0, -0.03], [0, 2.22, 0], [-0.03, 0, 2.77]], "born_charges_e": [{"site": "Mg", "mean": 2.42, "tensor": [[2.6, 0.33, 0.29], [-0.2, 2.08, 0.24], [0.12, -0.5, 2.58]]}, {"site": "Au", "mean": 2.3, "tensor": [[2.7, 0.28, -0.12], [0.23, 1.45, 0.47], [-0.09, 0.48, 2.76]]}, {"site": "F1", "mean": -0.92, "tensor": [[-0.82, -0.27, -0.66], [-0.15, -0.57, -0.39], [-0.39, -0.33, -1.37]]}, {"site": "F2", "mean": -0.93, "tensor": [[-1.28, 0.32, 0.57], [0.16, -0.58, -0.03], [0.61, -0.17, -0.94]]}, {"site": "F3", "mean": -0.91, "tensor": [[-1.02, -0.34, -0.4], [-0.34, -0.64, -0.19], [-0.66, -0.41, -1.06]]}, {"site": "F4", "mean": -0.75, "tensor": [[-0.88, -0.02, 0.47], [-0.03, -0.71, 0.04], [0.46, 0.05, -0.68]]}], "infrared_active_frequencies_cm-1": [57, 61, 73, 91, 92, 113, 118, 143, 168, 196, 207, 211, 227, 236, 237, 243, 259, 271, 272, 329, 339, 369, 373, 402, 410, 548, 551, 572, 589, 591, 611, 623, 625], "permittivity_that_each_adds": [0.0, 0.02, 0.02, 0.04, 0.06, 0.03, 0.01, 0.09, 0.01, 0.01, 0.01, 0.14, 0.0, 0.15, 0.01, 0.06, 0.0, 0.02, 0.01, 0.19, 0.02, 0.13, 0.12, 0.05, 0.03, 0.0, 0.12, 0.23, 0.03, 0.0, 0.01, 0.01, 0.05], "other_optical_frequencies_cm-1": [33, 63, 70, 73, 74, 94, 100, 133, 139, 150, 173, 194, 219, 224, 237, 253, 256, 272, 288, 297, 316, 318, 543, 543, 568, 569, 603, 612, 614, 653], "highest_polar_longitudinal_frequency_cm-1": 660}, "ground_state": {"method": "r²SCAN", "program": "dft", "energy_above_hull_meV_per_atom": 0, "magnetic_order": "none"}, "notes_on_the_results": {"notes": ["Of the 1.68 that the ions add to the mean permittivity, 0.23 comes from the vibration at 572 cm⁻¹ (kinetic energy 84% F and 15% Au), 0.19 from that at 329 cm⁻¹ (64% Mg and 29% F) and 0.15 from that at 236 cm⁻¹ (80% F and 10% Au). The lowest vibration that adds 0.1 or more is at 211 cm⁻¹ (72% F and 23% Au), and adds 0.14. The polar vibrations' mean frequency, weighted by what each adds and taken over inverse squares, is 239 cm⁻¹. That leaves out those under 92 cm⁻¹, which together add only 0.08.", "The lowest optical vibration's kinetic energy is 70% Au and 30% F, and the highest one's 87% F and 13% Au.", "The structure's symmetry forbids piezoelectricity.", "The remaining notes are on the crystal's structure and ground state.", "Learned potentials relaxed some other structures of this formula and put them higher, and DFT didn't calculate them, so one may still be lower."]}, "run_times": {"this_property": ["r²SCAN DFPT Γ-point phonons, permittivity and Born charges with their ground state (22 atoms, 48 k-points, further k-points of its own for the field's response): 86 s on 16 vCPUs (AMD EPYC)."]}}